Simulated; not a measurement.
{"material": "amorphous SiO₂/largely crystalline HfO₂ with an oxide layer of 75% Na and 25% Sn", "family": "dipole layers between amorphous silica and largely crystalline hafnia", "design": {"dopant": "Sn", "codopant": "Na", "share": 75}, "added_cations_1e14_per_cm2": {"Na": 5.44, "Sn": 1.81}, "method": "Learned potentials made this structure. NEP89 quenched the two films, and PET-MAD relaxed them, and then, with every mass set to 25 u, melted the middle of the stack at 5000 K, held it at 3200 K for 4.5 ps, cooled it to 1400 K in 9 ps and then to 100 K, and relaxed it. r²SCAN at 500 eV (PAW, Γ point, dipole correction) then relaxed it for up to 12 steps, towards 0.12 eV/Å. Atoms tagged 0 stayed where the potentials put them, and those tagged 2 moved as one body. The undoped stacks' and crystalline oxides' values were calculated beforehand in the DFT code, with the same PAW files. A threshold shift is the vacuum step of a blank, which is the same stack with a layer of HfO₂, less this stack's.", "check_against_measurements": "This method missed its check: for six elements, differences between mean shifts were 0.32 V off, where 0.25 was allowed and predicting no change gives 0.44. That supports a large change's direction, and not its size. The other quantities are unchecked. No measured shift was compared for Na. No measured shift was compared for Sn.", "limits": "There is no silicon channel, gate metal or fixed charge, and the layer was put at the interface by hand. The potentials have no explicit long-range electrostatics. PET-MAD's energies favour large dipoles more than r²SCAN's do, so it probably exaggerates differences between layers. The slab's free faces can set its gap. The melt's height is fixed by an assumed volume for each oxide, which the added thickness mostly repeats.", "note": "This is one small glass. Its step scatters from glass to glass by 0.6 to 1.2 V, depending on the layer, so only the mean of many is a prediction. A state's shares are as the DFT code divides it among the atoms, and another division would give other shares.", "zero_of_the_shifts": "The blank only adds HfO₂ to HfO₂, which should shift nothing, yet its vacuum step lies 0.26 ± 0.05 V from that of the stack with no layer, for an unknown cause. So the zero of these shifts is unsure by about that much, and those from the blank were mostly more negative than the measured ones.", "threshold_shift_of_all_cells_V": {"mean": -1.238, "standard_error": 0.077, "cells": 121, "mean_from_the_stack_with_no_layer": -0.966}, "r2SCAN": {"vacuum_step_hafnia_less_silica_eV": -2.149, "slab_gap_eV": 2.397, "highest_filled_state_shares": {"O": 0.94, "Si": 0.05, "Hf": 0.0, "Na": 0.02, "Sn": 0.0}, "lowest_empty_state_shares": {"O": 0.6, "Si": 0.01, "Hf": 0.09, "Na": 0.02, "Sn": 0.29}, "threshold_shift_V": 0.557, "largest_force_left_eV_per_angstrom": 0.117, "dopants": {"Na": {"effective_coordination_number": 4.67, "oxygen_bond_angstrom": 2.382, "share_of_its_oxygens_on_Si": 0.64, "share_of_its_oxygens_on_Hf": 0.44}, "Sn": {"effective_coordination_number": 4.61, "oxygen_bond_angstrom": 2.019, "share_of_its_oxygens_on_Si": 0.11, "share_of_its_oxygens_on_Hf": 0.89}}, "Si_O_Si_bridges": 46, "oxygens_on_one_Si": 6, "O_O_bonds": 0}, "structure_from_the_learned_potentials": {"cell_angstrom": [10.5, 10.5, 28.0], "elements": "O O O Si O Si O Si O O O Si Si O Si O Si O O Si O O O Si Si O O O Si Si O Si O Si O Si O Si O Si O O Si O Si O O O O Si O O O O O O O O O O Si O Si O Si O O O O O Si O O O O O Hf O Hf Hf Hf Hf O O O O Hf O O Hf O O Hf O O Hf O O Hf O O O Hf O O O O Hf O Hf Hf O O O Hf O Hf O Hf O Hf O O Hf O O O O O O O O O O Hf Hf O Hf O Hf O O Hf O Na Na Na O Sn Na O O Sn O O Na O Na O", "tags": "000101100101110000010110110111000110101010011011010010101100001101010001111121112211212122222212221121112121221222111212111222212112112122122112111111111111111", "positions_angstrom": [[5.747, 2.725, 7.508], [1.735, 3.892, 5.539], [0.318, 4.396, 7.686], [6.281, 2.974, 9.06], [6.294, 5.914, 7.368], [4.558, 4.5, 11.401], [1.712, 3.706, 9.528], [0.259, 4.372, 6.058], [9.318, 0.576, 5.278], [0.434, 6.052, 13.11], [5.131, 6.697, 5.272], [9.602, 8.987, 10.729], [0.887, 4.993, 9.085], [0.589, 2.637, 11.571], [8.843, 1.992, 5.938], [10.344, 5.91, 5.655], [7.461, 5.685, 8.47], [9.013, 8.357, 5.918], [1.593, 8.544, 7.642], [5.743, 9.248, 12.764], [6.5, 4.325, 5.317], [5.386, 8.557, 9.803], [0.04, 10.052, 11.589], [5.953, 2.95, 5.919], [1.45, 7.903, 9.223], [6.367, 7.895, 12.051], [3.918, 0.04, 8.504], [10.323, 5.366, 10.374], [0.132, 6.524, 11.582], [4.126, 8.943, 8.83], [9.634, 3.344, 5.448], [9.035, 6.769, 6.12], [1.346, 0.962, 8.31], [2.103, 2.936, 10.909], [5.056, 4.323, 12.94], [6.416, 5.857, 5.739], [10.416, 8.495, 9.448], [2.049, 9.017, 6.159], [6.903, 1.643, 9.81], [10.226, 0.905, 8.341], [7.123, 6.494, 9.834], [4.352, 7.884, 7.611], [3.193, 3.701, 6.267], [1.649, 6.345, 8.728], [5.92, 7.251, 10.626], [0.735, 9.336, 5.302], [2.851, 8.618, 9.764], [4.783, 6.103, 10.969], [9.304, 1.963, 7.507], [7.47, 0.62, 10.991], [8.743, 6.346, 7.692], [9.842, 10.011, 7.614], [1.394, 7.321, 11.012], [4.4, 3.028, 5.354], [8.171, 9.728, 10.454], [3.531, 5.275, 6.748], [5.29, 3.672, 10.164], [2.966, 1.65, 10.873], [7.236, 1.981, 5.603], [2.794, 10.474, 6.266], [9.833, 9.723, 6.014], [7.792, 6.409, 5.164], [10.226, 1.221, 11.704], [8.561, 1.454, 11.914], [3.943, 6.858, 6.375], [9.88, 1.216, 9.883], [7.516, 4.09, 8.787], [9.402, 7.654, 11.683], [2.828, 7.73, 5.561], [3.059, 2.506, 7.39], [2.815, 0.906, 7.619], [4.107, 9.153, 12.842], [2.299, 8.027, 19.254], [4.374, 6.739, 14.572], [4.059, 3.612, 16.685], [9.296, 3.471, 15.321], [0.541, 5.587, 22.406], [0.252, 5.042, 17.616], [5.957, 3.96, 17.479], [0.625, 1.264, 18.727], [2.292, 8.251, 21.301], [7.54, 5.588, 22.406], [4.028, 8.258, 17.082], [0.695, 7.801, 17.03], [7.542, 6.84, 20.822], [9.554, 7.633, 15.183], [9.29, 8.251, 21.304], [5.938, 0.255, 18.075], [7.539, 4.116, 21.018], [5.788, 3.0, 21.308], [0.54, 9.366, 21.018], [9.289, 4.44, 22.833], [7.542, 0.335, 22.412], [7.538, 1.589, 20.83], [5.536, 5.7, 18.391], [0.541, 0.334, 22.412], [5.795, 9.688, 22.833], [2.291, 4.438, 22.835], [4.378, 4.829, 14.783], [3.991, 0.019, 15.851], [7.543, 9.369, 21.014], [5.76, 8.098, 19.237], [7.346, 6.928, 18.644], [9.347, 0.127, 18.319], [5.786, 1.632, 22.784], [2.588, 5.648, 18.396], [2.289, 6.88, 22.773], [0.782, 6.762, 18.696], [5.79, 6.883, 22.775], [4.039, 5.587, 22.404], [9.211, 3.761, 17.318], [4.037, 4.114, 21.015], [9.288, 9.686, 22.836], [9.292, 1.63, 22.784], [9.397, 8.845, 16.906], [7.58, 8.097, 17.068], [0.821, 6.695, 15.014], [2.288, 1.628, 22.786], [3.928, 8.69, 14.898], [5.788, 4.442, 22.83], [4.037, 7.012, 18.717], [6.042, 2.835, 19.184], [0.586, 2.287, 16.846], [2.288, 2.997, 21.31], [0.54, 6.839, 20.82], [4.041, 6.84, 20.82], [2.293, 9.685, 22.831], [2.188, 0.182, 18.307], [9.293, 6.881, 22.778], [9.313, 2.697, 19.086], [2.161, 5.051, 15.518], [0.54, 1.587, 20.828], [6.11, 4.79, 15.624], [7.482, 2.478, 17.083], [9.288, 3.0, 21.309], [4.029, 10.183, 17.73], [4.037, 1.588, 20.828], [5.793, 8.251, 21.301], [9.338, 7.676, 18.989], [4.043, 0.335, 22.411], [4.045, 9.367, 21.017], [7.882, 5.119, 17.828], [7.463, 1.32, 18.744], [0.54, 4.114, 21.018], [9.176, 3.365, 10.227], [6.669, 0.302, 15.705], [2.581, 10.151, 11.478], [9.255, 10.453, 15.616], [2.131, 3.993, 17.32], [3.126, 7.096, 12.277], [1.988, 8.172, 14.506], [6.048, 9.133, 14.357], [10.063, 1.698, 15.109], [1.926, 2.896, 19.011], [2.96, 4.229, 11.58], [7.137, 7.041, 14.917], [6.293, 0.095, 12.004], [10.185, 9.268, 13.701], [0.171, 1.045, 13.411]]}, "structure_after_r2SCAN": {"cell_angstrom": [10.5, 10.5, 28.0], "elements": "O O O Si O Si O Si O O O Si Si O Si O Si O O Si O O O Si Si O O O Si Si O Si O Si O Si O Si O Si O O Si O Si O O O O Si O O O O O O O O O O Si O Si O Si O O O O O Si O O O O O Hf O Hf Hf Hf Hf O O O O Hf O O Hf O O Hf O O Hf O O Hf O O O Hf O O O O Hf O Hf Hf O O O Hf O Hf O Hf O Hf O O Hf O O O O O O O O O O Hf Hf O Hf O Hf O O Hf O Na Na Na O Sn Na O O Sn O O Na O Na O", "tags": "000101100101110000010110110111000110101010011011010010101100001101010001111121112211212122222212221121112121221222111212111222212112112122122112111111111111111", "positions_angstrom": [[5.747, 2.725, 7.508], [1.735, 3.892, 5.539], [0.318, 4.396, 7.686], [6.304, 2.964, 9.028], [6.294, 5.914, 7.368], [4.58, 4.483, 11.266], [1.779, 3.745, 9.539], [0.259, 4.372, 6.058], [9.318, 0.576, 5.278], [0.376, 5.908, 12.965], [5.131, 6.697, 5.272], [9.593, 8.923, 10.607], [0.908, 4.983, 9.055], [0.553, 2.69, 11.532], [8.843, 1.992, 5.938], [10.344, 5.91, 5.655], [7.461, 5.685, 8.47], [9.013, 8.357, 5.918], [1.593, 8.544, 7.642], [5.78, 9.223, 12.635], [6.5, 4.325, 5.317], [5.386, 8.566, 9.778], [0.098, 9.99, 11.367], [5.953, 2.95, 5.919], [1.445, 7.864, 9.189], [6.429, 7.862, 11.973], [3.918, 0.04, 8.504], [10.288, 5.348, 10.279], [0.079, 6.481, 11.485], [4.111, 8.94, 8.819], [9.634, 3.344, 5.448], [9.035, 6.769, 6.12], [1.346, 0.962, 8.31], [2.093, 2.98, 10.939], [5.266, 4.216, 12.7], [6.416, 5.857, 5.739], [10.357, 8.344, 9.335], [2.049, 9.017, 6.159], [6.974, 1.684, 9.829], [10.226, 0.905, 8.341], [7.155, 6.499, 9.824], [4.352, 7.884, 7.611], [3.193, 3.701, 6.267], [1.703, 6.317, 8.702], [5.924, 7.244, 10.562], [0.735, 9.336, 5.302], [2.838, 8.592, 9.752], [4.784, 6.094, 10.856], [9.304, 1.963, 7.507], [7.543, 0.607, 10.956], [8.743, 6.346, 7.692], [9.842, 10.011, 7.614], [1.345, 7.301, 10.956], [4.4, 3.028, 5.354], [8.193, 9.724, 10.344], [3.531, 5.275, 6.748], [5.214, 3.643, 10.017], [2.924, 1.674, 10.932], [7.236, 1.981, 5.603], [2.794, 10.474, 6.266], [9.833, 9.723, 6.014], [7.792, 6.409, 5.164], [10.321, 1.17, 11.578], [8.661, 1.339, 11.94], [3.943, 6.858, 6.375], [9.885, 1.271, 9.863], [7.516, 4.09, 8.787], [9.374, 7.631, 11.615], [2.828, 7.73, 5.561], [3.059, 2.506, 7.39], [2.815, 0.906, 7.619], [4.152, 9.12, 12.642], [2.478, 7.938, 18.855], [4.478, 6.665, 14.268], [4.244, 3.525, 16.351], [9.454, 3.388, 14.918], [0.71, 5.506, 21.998], [0.403, 5.082, 17.028], [6.148, 3.885, 17.096], [0.765, 1.188, 18.349], [2.461, 8.17, 20.893], [7.709, 5.506, 21.998], [4.174, 8.151, 16.753], [0.849, 7.836, 16.697], [7.71, 6.759, 20.414], [9.641, 7.518, 14.919], [9.459, 8.17, 20.896], [6.087, 0.21, 17.689], [7.708, 4.035, 20.61], [5.956, 2.919, 20.9], [0.708, 9.285, 20.61], [9.458, 4.358, 22.425], [7.711, 0.254, 22.004], [7.707, 1.508, 20.422], [5.714, 5.589, 18.066], [0.709, 0.253, 22.004], [5.964, 9.607, 22.425], [2.459, 4.356, 22.428], [4.511, 4.76, 14.476], [3.966, -0.063, 15.618], [7.712, 9.287, 20.607], [5.898, 8.024, 18.838], [7.491, 6.837, 18.257], [9.489, 0.064, 17.973], [5.954, 1.551, 22.376], [2.709, 5.556, 18.003], [2.458, 6.799, 22.366], [0.941, 6.72, 18.294], [5.959, 6.802, 22.368], [4.208, 5.506, 21.996], [9.38, 3.701, 16.905], [4.206, 4.033, 20.608], [9.457, 9.605, 22.428], [9.461, 1.549, 22.376], [9.49, 8.775, 16.561], [7.682, 8.014, 16.712], [0.881, 6.529, 14.82], [2.457, 1.546, 22.379], [3.962, 8.589, 14.672], [5.957, 4.361, 22.422], [4.204, 6.875, 18.336], [6.229, 2.757, 18.796], [0.737, 2.201, 16.473], [2.457, 2.916, 20.903], [0.709, 6.758, 20.413], [4.21, 6.759, 20.413], [2.462, 9.604, 22.423], [2.351, 0.123, 18.06], [9.462, 6.8, 22.37], [9.488, 2.661, 18.684], [2.357, 4.913, 15.145], [0.709, 1.506, 20.421], [6.266, 4.775, 15.293], [7.663, 2.403, 16.676], [9.457, 2.918, 20.902], [4.172, 10.064, 17.466], [4.206, 1.507, 20.421], [5.962, 8.17, 20.894], [9.485, 7.603, 18.608], [4.211, 0.254, 22.003], [4.214, 9.286, 20.61], [8.061, 5.045, 17.44], [7.63, 1.244, 18.34], [0.709, 4.033, 20.611], [9.108, 3.401, 10.355], [6.728, 0.386, 15.331], [2.587, 10.149, 11.423], [9.352, 10.383, 15.277], [2.298, 3.894, 16.925], [3.12, 7.057, 12.117], [2.051, 7.974, 14.221], [6.06, 9.092, 14.223], [10.193, 1.604, 14.777], [2.056, 2.85, 18.617], [2.993, 4.26, 11.615], [7.263, 6.978, 14.51], [6.351, 0.087, 11.943], [10.436, 9.133, 13.465], [0.476, 0.898, 13.185]]}, "run_times": ["melt and quench of 2 cells with the learned potential PET-MAD, 64 runs (159 atoms): 3,221 to 5,228 s each on 4 vCPUs (AMD EPYC, Intel Xeon).", "r²SCAN relaxation, 124 runs (159 atoms): 97 to 925 s each on 16 vCPUs (AMD EPYC, Intel Xeon).", "HSE06 single point, 4 runs (159 atoms): 355 to 766 s each on 16 vCPUs (AMD EPYC, Intel Xeon)."]}